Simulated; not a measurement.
{"material": "amorphous Hf₅₄Si₂₅Al₂₁ oxynitride with 30% N", "nominal_atomic_percent": {"Al": 7.93, "Hf": 20.39, "N": 18.67, "O": 43.56, "Si": 9.44}, "how_its_cells_were_made": "The learned potential PET-MAD-S 1.6 cooled 6 melts of about 99 atoms (starting temperature 4000 to 4500 K) at 89 to 98 K/ps, with its pressure corrected to DFT's, to 45% of their starting temperature, and then to 300 K in a few ps. VASP, in r²SCAN+rVV10 without spin, then relaxed each glass's atoms and volume at 0 K. Springs kept the hot anions from pairing. So fast a quench leaves more disorder than a real glass has, and the composition may really crystallise or unmix.", "cell": "Number 1 of 6. One cell's values scatter about the glass's.", "atoms_in_the_cell": {"Al": 8, "Hf": 20, "N": 18, "O": 43, "Si": 9}, "structure": {"method": "A learned potential's quench, last relaxed in r²SCAN+rVV10 by our DFT code.", "cubic_cell_side_angstrom": 10.575, "positions_angstrom": {"Al": [[9.19, 4.88, 2.59], [6.77, 6.6, 0.81], [10.39, 7.82, 9.33], [1.86, 7.05, 5.72], [1.63, 9.68, 7.37], [6.34, 9.06, 5.53], [9.24, 7.57, 1.85], [8.16, 0.66, 6.12]], "Hf": [[1.11, 9.32, 2.02], [3.92, 6.48, 3.31], [9.46, 2.94, 4.99], [3.95, 8.86, 0.63], [5.43, 3.94, 9.45], [6.43, 3.18, 4.04], [5.26, 10.32, 8.21], [3.85, 3.52, 1.9], [1.87, 1.67, 4.66], [7.13, 5.71, 5.58], [0.5, 2.42, 1.87], [2.73, 0.81, 9.73], [8.57, 2.96, 10.24], [5.84, 0.94, 1.04], [8.87, 10.07, 0.28], [1.75, 3.62, 9.66], [1.37, 6.23, 1.09], [4.2, 5.01, 6.12], [9.43, 7.88, 6.19], [8.94, 0.06, 3.47]], "N": [[2.59, 7.79, 1.88], [10.53, 1.5, 3.95], [1.37, 1.91, 0.18], [3.79, 3.08, 10.45], [10.39, 8.36, 0.51], [6.11, 8.36, 7.53], [7.87, 1.66, 4.58], [4.21, 7.55, 9.46], [2.59, 5.44, 4.76], [7.15, 7.0, 9.43], [7.69, 8.47, 1.33], [5.92, 3.96, 5.76], [8.1, 4.47, 4.13], [9.15, 8.59, 8.15], [4.63, 0.14, 10.14], [8.53, 6.0, 7.0], [9.03, 1.11, 9.58], [5.16, 9.8, 1.93]], "O": [[2.34, 2.6, 2.93], [9.96, 8.79, 3.14], [0.87, 3.44, 5.71], [0.87, 4.27, 0.8], [2.88, 5.29, 2.01], [9.81, 6.14, 9.43], [7.76, 4.38, 9.08], [7.58, 7.69, 5.28], [2.88, 6.63, 7.18], [5.28, 2.17, 2.5], [6.62, 2.5, 10.35], [0.09, 4.18, 3.56], [9.1, 9.88, 5.46], [10.45, 3.09, 8.8], [0.63, 0.28, 8.23], [9.16, 3.31, 1.57], [10.27, 0.35, 1.68], [4.68, 9.65, 5.16], [7.0, 9.49, 3.79], [6.7, 10.54, 6.64], [1.51, 8.17, 8.79], [2.47, 10.44, 3.42], [0.86, 8.4, 6.38], [5.12, 6.53, 5.1], [0.26, 6.18, 5.4], [7.77, 0.59, 1.62], [2.22, 9.91, 0.43], [8.18, 5.95, 1.61], [5.66, 5.25, 0.26], [10.42, 6.29, 2.36], [2.23, 10.52, 5.8], [5.03, 4.65, 3.14], [5.61, 7.29, 2.21], [5.5, 5.64, 7.82], [3.42, 2.66, 5.74], [3.7, 4.05, 7.94], [4.95, 1.77, 7.87], [9.35, 1.75, 6.88], [2.77, 8.06, 4.56], [2.29, 2.09, 8.14], [7.08, 9.83, 9.51], [3.25, 10.03, 8.06], [2.09, 5.83, 9.68]], "Si": [[10.12, 1.5, 8.36], [5.58, 7.07, 8.55], [3.15, 9.63, 4.7], [3.62, 2.51, 7.33], [6.43, 8.83, 2.4], [8.39, 5.84, 8.66], [2.72, 7.05, 8.76], [7.52, 8.54, 8.59], [1.02, 4.82, 4.79]]}}, "density": {"method": "The volume that VASP's r²SCAN+rVV10 gave after the learned potential's quench.", "known_error": "It was 4% from the measured density (root mean square) in 45 oxide glasses and dense films.", "g_per_cm3": 6.99}, "thermal_conductivity": {"method": "Calculated by the harmonic theory of Allen and Feldman, in r²SCAN+rVV10 without spin, by our plane-wave PAW DFT code. That relaxed the cell's atoms again at its volume, to 0.003 eV/Å, and found its force constants by perturbation theory, at 500 eV and Γ. They were interpolated to 4×4×4 wavevectors, with the long-ranged forces of the Born charges. A mode's diffusivity sums its couplings to the others by the heat flux, and we gave that sum's delta function a Gaussian's standard deviation of 1.4 meV, which is four spacings of the lower half of the modes. The modes have Bose–Einstein statistics, and the structure is frozen at every temperature. Anharmonicity, the long free paths of sound waves, any electrons' heat and a film's interfaces are left out.", "known_error": "It usually reads low, and it failed its check on films. For about 55 bulk oxide glasses at room temperature, it gave a median 0.8 of the measured value, and 0.65 to 1.1 for eight in ten. About a quarter of those were measured as diffusivities, which we multiplied by our own heat capacities. For 19 oxide and nitride films the median was 0.8 too, but that range was 0.5 to 1.6, and it predicted the changes between one laboratory's films no better than assuming none. In–Zn and In–Ga–Zn oxides read 0.45 to 0.75, and no oxide of Hf or Zr could be checked. Other temperatures are nearly unchecked, and the cold values can be much lower still, as Si₃N₄'s was at 100 K.", "cautions": ["Some of these results are doubtful; see the notes after them."], "at_300_k_w_per_m_k": 0.765, "along_x_y_and_z_at_300_k_w_per_m_k": [0.859, 0.801, 0.635], "by_temperature_w_per_m_k": {"100 K": 0.337, "150 K": 0.487, "200 K": 0.606, "250 K": 0.697, "300 K": 0.765, "400 K": 0.853, "500 K": 0.905, "600 K": 0.936}, "notes_on_the_results": {"cautions": ["In this cell, some interpolated modes away from Γ are imaginary, and are left out."]}}, "dielectric_response": {"method": "Perturbation theory in r²SCAN+rVV10 by our DFT code, on a shifted 2×2×2 mesh, with the ions' part from the harmonic modes at Γ. One soft mode can dominate that part in a cell.", "known_error": "These weren't themselves checked against measurements. In 356 oxide cells both constants were a median 2% above those of a method in VASP, whose static constant erred by about 25% against measured oxides. That one was 1.6 to 1.8 times too high for five of nine films with much La or Zr, and only 0.4 to 0.6 of the four highest measured constants, those of Nb₂O₅, SrTa₂O₆, LaLuO₃ and a bismuth borate.", "electronic_dielectric_constant": 4.32, "static_dielectric_constant": 15.5, "mean_born_charges_e": {"Al": 3.01, "Hf": 4.69, "N": -2.78, "O": -2.27, "Si": 3.33}}, "run_times": ["r²SCAN+rVV10 relaxation, perturbation theory with a field and Allen–Feldman sums in our DFT code (98 atoms): 583 s on 16 vCPUs (AMD EPYC)."]}